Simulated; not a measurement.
{"formula": "BaDy2CoO5", "space_group": "Immm", "property": "infrared spectrum", "method": {"name": "r²SCAN+U (U = 2.3 eV on Co), from the harmonic vibrations at Γ and the Born charges, with those charges from Berry phases, and with the electronic permittivity in HSE06", "program": "our DFT code", "known_error": "In our tests of r²SCAN on 200 measured infrared and Raman lines of 41 crystals, half of the frequencies were within 1.6% and nine in ten within 7%, soft ones worst, but no intensity was compared with a measurement; none of those tests used our PAW files with 4f in the core or was on a magnet."}, "notes": ["In our tests HSE06's electronic permittivity was 5% below the measured one in MnO, and 7 to 25% below PBEsol+U's in four oxides.", "By symmetry, the optical modes are 3Ag + B1g + 2B2g + 3B3g, seen in Raman spectra alone; 5B1u + 5B2u + 4B3u, seen in infrared spectra alone; and Au, seen in neither.", "Only a few kinds of bond are examined in naming a mode's motion, so it may also stretch others.", "The magnetic order has less symmetry than the atoms, and the modes are averaged over its domains, so any splitting that it causes is left out.", "The lines are at their harmonic, transverse frequencies, and a negative one is imaginary. Stability away from Γ wasn't calculated. Intensities are areas, averaged over directions and for a mole of the formula as it's written. A relative one has the largest as 100, and is null where symmetry forbids the line. Brackets give the direction of the field that is absorbed. Only the main shares of the kinetic energy are given.", "The remaining notes are on the crystal's structure and ground state.", "A real form can lie above another if it is made at high pressure or temperature. DFT can also misrank two forms, as r²SCAN puts rutile above anatase, and hcp Co above bcc.", "Dy is calculated as trivalent, with its 4f electrons held in the core, so their moment and levels are left out. Its PAW file is pslibrary's, regenerated with an added f projector that was set by agreement with VASP.", "In our tests on oxides, the gap in r²SCAN with a U missed measured ones by 0.5 eV on average, and was about as often too wide as too narrow.", "r²SCAN+U can choose the wrong magnetic order, or give one to a crystal that really has none."], "caution": "The crystal's structure or ground state is in some doubt; see the notes after the results.", "values": {"infrared_active_lines": 14, "strongest_line_cm-1": null, "as_calculated_for_the_unstable_structure": {"strongest_line_cm-1": 317, "its_intensity_km_per_mol": 1611, "total_intensity_km_per_mol": 6445, "highest_polar_longitudinal_frequency_cm-1": 829, "lines": [{"frequency_cm-1": -48, "symmetry": "B2u (∥ b)", "relative_intensity": 2, "raman_active": false, "kinetic_energy": "O 41%, Co 32%, Dy 16%"}, {"frequency_cm-1": 42, "symmetry": "B3u (∥ a)", "relative_intensity": 4, "raman_active": false, "kinetic_energy": "Ba 77%, Dy 18%"}, {"frequency_cm-1": 101, "symmetry": "B1u (∥ c)", "relative_intensity": 5, "raman_active": false, "kinetic_energy": "Ba 73%"}, {"frequency_cm-1": 112, "symmetry": "B2u (∥ b)", "relative_intensity": 11, "raman_active": false, "kinetic_energy": "Ba 51%, O 40%"}, {"frequency_cm-1": 116, "symmetry": "B2g", "relative_intensity": null, "raman_active": true, "kinetic_energy": "Dy 100%"}, {"frequency_cm-1": 167, "symmetry": "B3g", "relative_intensity": null, "raman_active": true, "kinetic_energy": "O 92%"}, {"frequency_cm-1": 169, "symmetry": "B2u (∥ b)", "relative_intensity": 5, "raman_active": false, "kinetic_energy": "Co 48%, O 38%"}, {"frequency_cm-1": 171, "symmetry": "Ag", "relative_intensity": null, "raman_active": true, "kinetic_energy": "Dy 100%"}, {"frequency_cm-1": 175, "symmetry": "B3u (∥ a)", "relative_intensity": 31, "raman_active": false, "kinetic_energy": "Co 47%, O 27%, Dy 26%"}, {"frequency_cm-1": 200, "symmetry": "B3g", "relative_intensity": null, "raman_active": true, "kinetic_energy": "Dy 91%"}, {"frequency_cm-1": 208, "symmetry": "B1u (∥ c)", "relative_intensity": 12, "raman_active": false, "kinetic_energy": "Co 77%", "motion": "stretches Co–O"}, {"frequency_cm-1": 238, "symmetry": "Au", "relative_intensity": null, "raman_active": false, "kinetic_energy": "O 100%"}, {"frequency_cm-1": 248, "symmetry": "B2u (∥ b)", "relative_intensity": 72, "raman_active": false, "kinetic_energy": "O 71%"}, {"frequency_cm-1": 290, "symmetry": "B3u (∥ a)", "relative_intensity": 68, "raman_active": false, "kinetic_energy": "O 73%, Co 25%"}, {"frequency_cm-1": 313, "symmetry": "B2g", "relative_intensity": null, "raman_active": true, "kinetic_energy": "O 100%"}, {"frequency_cm-1": 317, "symmetry": "B1u (∥ c)", "relative_intensity": 100, "raman_active": false, "kinetic_energy": "O 75%, Dy 24%"}, {"frequency_cm-1": 336, "symmetry": "B1g", "relative_intensity": null, "raman_active": true, "kinetic_energy": "O 100%"}, {"frequency_cm-1": 389, "symmetry": "B2u (∥ b)", "relative_intensity": 42, "raman_active": false, "kinetic_energy": "O 97%", "motion": "stretches Co–O"}, {"frequency_cm-1": 404, "symmetry": "B1u (∥ c)", "relative_intensity": 12, "raman_active": false, "kinetic_energy": "O 99%"}, {"frequency_cm-1": 420, "symmetry": "B3g", "relative_intensity": null, "raman_active": true, "kinetic_energy": "O 100%", "motion": "stretches Co–O"}, {"frequency_cm-1": 426, "symmetry": "Ag", "relative_intensity": null, "raman_active": true, "kinetic_energy": "O 100%"}, {"frequency_cm-1": 535, "symmetry": "Ag", "relative_intensity": null, "raman_active": true, "kinetic_energy": "O 100%", "motion": "stretches Co–O"}, {"frequency_cm-1": 567, "symmetry": "B1u (∥ c)", "relative_intensity": 5, "raman_active": false, "kinetic_energy": "O 100%"}, {"frequency_cm-1": 791, "symmetry": "B3u (∥ a)", "relative_intensity": 29, "raman_active": false, "kinetic_energy": "O 83%, Co 17%", "motion": "stretches Co–O"}]}}, "structure": {"cell": {"a": 3.747, "b": 5.772, "c": 11.476}, "sites": [["Ba", "2a", 0, 0, 0], ["Dy", "4j", 0.5, 0, 0.2965], ["Co", "2c", 0.5, 0.5, 0], ["O", "2d", 0.5, 0, 0.5], ["O", "8l", 0, 0.241, 0.3491]], "relaxed_in": "r²SCAN+U (U = 2.3 eV on Co)", "starting_structure": "a measured one from the Crystallography Open Database"}, "ground_state": {"method": "r²SCAN+U", "program": "our DFT code", "energy_above_hull_meV_per_atom": 12, "magnetic_order_without_4f_moments": "antiferromagnetic"}, "notes_on_the_results": {"notes": ["No line or strength counts as a value, since the structure is unstable.", "The Born charges, as means over directions and each element's atoms, are 2.86 for Ba, 3.68 for Dy, 1.97 for Co and −2.44 for O. A line's dipole needn't follow from the mean Born charges, since their principal values run from −2.95 to −1.78 for O.", "An imaginary frequency means that in r²SCAN+U the crystal would distort along that vibration. Moving the atoms along the vibration at 48i cm⁻¹ would lower the space group to Imm2.", "The remaining notes are on the crystal's structure and ground state.", "The crystal lies 12 meV per atom above another structure of this formula, one from the Materials Project in space group Pnma."]}, "run_times": {"this_property": ["Our DFT code, r²SCAN+U finite-difference Γ-point phonons with their ground state (18 atoms, 60 k-points, spin-polarised): 13 min on 16 vCPUs (AMD EPYC).", "Our DFT code, r²SCAN+U single point with Berry-phase polarisation, 17 runs (18 atoms, 100 k-points, spin-polarised): 7 to 44 s each on 16 vCPUs, summing to 5.1 min.", "Our DFT code, HSE06 single point (18 atoms, 3×3×3 k-mesh, spin-polarised): 4.6 min on 16 vCPUs (Intel Xeon).", "Our DFT code, HSE06 DFPT permittivity and Born charges with their ground state (18 atoms, 3×3×3 k-mesh, spin-polarised): 13 min on 32 vCPUs (Intel Xeon).", "Together these used 13 vCPU-hours."]}}